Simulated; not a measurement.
{"formula": "Sr3Al2As4", "space_group": "Pnnm", "property": "band gap under pressure", "method": {"name": "r²SCAN+rVV10, from cells of slightly less and more volume with the shape and atoms relaxed, at 0 K", "program": "dft", "known_error": "In our tests of r²SCAN on nine mostly stiff crystals without moments, the gap's dE/d ln V was on average 1.0 eV from the measured one and its dE/dP 7 meV per GPa, though a soft crystal's error per GPa can be many times that."}, "caution": "Some of these results are doubtful; see the notes after them.", "values": {"gap_slope_with_pressure_meV_per_GPa": -12.2, "gap_slope_with_log_volume_eV": 0.54, "least_direct_gap_slope_with_log_volume_eV": 0.54, "hydrostatic_bulk_modulus_GPa": 44.3}, "structure": {"cell": {"a": 7.084, "b": 16.2, "c": 4.217}, "sites": [["Sr", "2a", 0, 0, 0], ["Sr", "4g", 0.2983, 0.2027, 0], ["Al", "4g", 0.1204, 0.4203, 0], ["As", "4g", 0.2253, 0.5659, 0], ["As", "4g", 0.2644, 0.8426, 0]], "relaxed_in": "r²SCAN+rVV10", "starting_structure": "a calculated one from the Alexandria database"}, "ground_state": {"method": "r²SCAN+rVV10", "program": "dft", "energy_above_hull_meV_per_atom": 23, "band_gap_eV": 1.0, "magnetic_order": "none"}, "notes_on_the_results": {"notes": ["With 2% less and more volume (steps of 0.02 in ln V), and the shape and atoms relaxed, the pressure changes by +0.92 and −0.85 GPa, which is a bulk modulus of 44.3 GPa. Each 1% of volume changes a by 0.69%, b by 0.13% and c by 0.18%.", "The r²SCAN+rVV10 gap changes by −13 meV when squeezed and by +9 meV when stretched, so dE/d ln V is 0.54 eV and dE/dP is −12.2 meV per GPa.", "The gap stays direct, so the least direct gap has nearly the same slope.", "A slope of under 1 eV in the volume is within the method's error, so even its sign is unsure.", "The remaining notes are on the crystal's structure and ground state.", "The crystal lies 23 meV per atom above another structure of this formula, one from the Materials Project in space group C2/c.", "At its size, the gap in r²SCAN+rVV10 is typically 20 to 40% too narrow, by our tests, and can be under half the real one."]}, "run_times": {"this_property": ["r²SCAN+rVV10 relaxation in a fixed cell, 6 runs (18 atoms, 84 k-points): from 15 s (1 step) to 39 s (4 steps) on 16 vCPUs (Intel Xeon), summing to 2.5 min.", "r²SCAN+rVV10 single point with band energies, 3 runs (18 atoms, bands at 34 k-points): from 13 s (24 k-points) to 18 s (48 k-points) on 16 vCPUs, summing to 47 s.", "Together these used 52 vCPU-minutes."]}}